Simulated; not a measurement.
{"title": "Selective deposition: binding and first reactions of MeSO₃H [methanesulfonic acid] on bare TiN(100)", "notation": "A star marks what is bound to the surface.", "series": [{"series": "Selective deposition: MeSO₃H [methanesulfonic acid] on each surface", "what_changes": "the surface"}, {"series": "Selective deposition: each inhibitor on bare TiN(100)", "what_changes": "the inhibitor"}], "method": {"slab": "The slab was cut from the bulk crystal, with 4 atomic layers. The lowest 2 are held at the bulk's places. For this record DFT relaxed all but the 52 held atoms of the slab's 104 (Ti₅₂N₅₂), in a periodic cell of 10.77 by 10.77 Å at 90° (1.16 nm²) that is 25 Å high.", "dft": "Plane-wave PAW DFT, with a cutoff of 540 eV (around which the plane waves fade out), a 3×3 mesh of k-points centred on Γ, Gaussian smearing of 0.2 eV and a dipole correction. Each gas is one molecule in a box, at the same cutoff. Structures were converged on r²SCAN+rVV10's own forces, to 0.03 eV/Å unless a doubt says otherwise, by our optimiser, in which a learned potential only chooses the next point. Each energy is then a single point with a search for lower electronic states, magnetic ones included. The values in optB88-vdW, rev-vdW-DF2 and RPBE are such single points on r²SCAN+rVV10's structures, and not those methods' own minima or saddles. RPBE has no dispersion term, so can put a state that dispersion binds, as it does a large adsorbed molecule, far too high.", "search_for_poses": "Poses of the whole molecule were proposed by the learned potential PET-MAD-S 1.6.0 and another learned potential, from 240 starts and by brief heating. DFT relaxed 7 of the lowest. The bound state is the lowest that stayed whole, of those and of the reactions' own starts, and a lower one may exist.", "search_for_reactions": "The sorts of reaction were chosen by rule, from the molecule's groups and the face's sites. Each was searched with the potential PET-MAD (PET-MAD-S 1.6, learned from r²SCAN without spin), with D3(BJ) added, from many docked starts at a few sites of each kind and from the lowest poses, by climbing from half-made bonds and by driving them. DFT followed the likeliest paths of the likeliest sorts, going by their tops and by how firmly their products are held. A product is its own path's, where one was joined, and a lower one may lie at another site. No barrier was searched for between the gas, the bound state and a path's own start. A lower path, or another reaction altogether, may exist.", "warnings": "The optimiser's points go through the program's interface for dynamics, which can warn of a trajectory's energy whenever the search jumps to an unrelated structure. A real change of electronic state at a given structure shows against its single point, and is then listed as a doubt.", "states": "All of these are r²SCAN+rVV10's, unless a key names another method. An atom's number is its place in the cell, and a bonded neighbour is any atom within about 1.3 times the sum of the covalent radii, which at a saddle can be a mere contact. Energies count from the surface before the step, with any arriving gas far away. An imaginary wavenumber is from DFT's curvature along a direction that the optimiser's model gave, so its size is a lower limit. Where a molecule has no bound empty level, its LUMO is a state of its box. A d band's centre is taken from 10 eV below the Fermi level to 5 eV above. The dipole is the whole cell's, and is positive where its positive end is on top. Positions are those of the molecule and the atoms that hold it, with the vacuum along +z."}, "known_errors": ["This method's transition states missed our check against measurements: r²SCAN+rVV10 put 18 of 19, mostly of small molecules on silicon and metals, lower against the gas than experiments do, and was off by 0.38 eV on average (76% of their mean size, or 3.7 decades in a rate at 250 °C), and rev-vdW-DF2 by 0.30 eV (59%). A second check judged r²SCAN+rVV10's mean errors by pass marks that we fixed beforehand. Its measurements are mostly of small molecules, and its desorptions mostly of weakly bound ones, near 200 K. The 55 free-energy barriers to desorption from metals were 22% off, mostly too high, which passes, but is no better than guessing one value for all (rev-vdW-DF2 was 30% off, mostly too low, and misses). Without Au and Ag r²SCAN+rVV10's error is 32%, which would miss. The 31 on bare oxides and graphite were 18% off, which passes (rev-vdW-DF2 was 29% off, and misses). The 20 prefactors of desorption were 1.5 decades off, mostly too high, which only just passes, but is no better than guessing one value for all. The 16 free-energy barriers to a first reaction on metals were 26% off, mostly too low, which misses (rev-vdW-DF2 was 26% off, mostly too low, and misses). The 14 free-energy barriers to a layer's decomposition on metals were 51% off, mostly too high, which misses, and is no better than guessing one value for all (rev-vdW-DF2 was 50% off, and misses). The worst was four times too high, in a perfect layer that left its fragments no free site, and 3 more layers gave no value. The 10 chances that a precursor reacts at a collision were 4.2 decades off, too high in 8, which misses, and is no better than guessing one value for all (rev-vdW-DF2 was 4.0 decades off, too high in 8, and misses). About half of those references are our estimates from the dose that saturates a face, whereas the calculation is for its best site. The 12 chances that H₂ or CH₄ reacts at a collision with a metal were 1.6 decades off, too high in 12, which passes (rev-vdW-DF2 was 1.0 decades off, too high in 10, and passes). The 43 full layers' densities were 27% off, which misses. On metals the outcome was right for 42 of 43 molecules that react on heating, and 18 of 27 that leave whole, which misses. Another 5 of its slowest cases hadn't ended. No rate was checked for a precursor of Mo, Ru or Hf, on a native oxide, or for any precursor on a layer.", "In r²SCAN+rVV10, 39 bound states moved by 0.02 eV on average (1% of the binding), and by 0.2 eV at most. The tops of 34 fastest reactions moved by 0.11 eV (11% of the barrier): four were lower by 0.1 to 0.5 eV, and three were higher, the worst by 0.8 and 1.2 eV. Once a slower reaction's top fell by 0.5 eV, which made it the fastest. Both searches share their potentials and their rules for sites, so they can miss the same path.", "Outside the rates, energies are electronic ones, extrapolated to no smearing, with no zero-point, thermal or entropy terms and no spin–orbit coupling. They hold for this slab and coverage, and the slab's size wasn't varied for this case.", "The face is one ideal slab, without steps, defects or impurities other than any that its description names, and it carries one such molecule in each cell.", "These are calculated steps on ideal slabs, and no forecast of whether or where a film grows, even where the methods agree. A rule that we built on such steps called 22 of 50 published cases of selective deposition rightly (44%), where always saying “no selectivity” gets 25."], "binding": {"value": {"quantity": "adsorption energy, which is negative where it binds. With its sign turned it's the barrier to desorption, if none lies in the way of adsorption", "eV": {"r²SCAN+rVV10": -0.97, "optB88-vdW": -0.92, "rev-vdW-DF2": -0.8, "RPBE": 0.14}, "agreement": "The slab's 3 methods with dispersion agree on the sign, and span 0.17 eV, or 18% of r²SCAN+rVV10's value. RPBE, without dispersion, has the opposite sign to r²SCAN+rVV10."}, "relaxed_poses_above_the_lowest_in_r²SCAN+rVV10_eV": "0.00 (it reacted), 1.60 (it reacted), 1.60 (it reacted), 1.61 (it reacted), 1.75 (it reacted), 3.10, 3.13. These are the relaxations' own energies, before any search for a lower magnetic state.", "held_by": "2 bonds between its O and the face's Ti", "shortest_distances_Å": {"its O to the face's Ti": 2.34}, "states": {"the surface alone": {"bonded_neighbours_Å": {"Ti79": "N66 2.00, N104 2.12, N101 2.12, N92 2.12, N102 2.12", "Ti89": "N76 2.00, N102 2.12, N98 2.12, N101 2.12, N97 2.12"}, "bader_charges_e": {"Ti79": 1.84, "Ti89": 1.84}, "work_function_eV": 2.79, "d_band_centres_from_the_fermi_level_eV": {"Ti79": 0.6, "Ti89": 0.6}, "dipole_e_Å": -0.14}, "the free molecule": {"bonded_neighbours_Å": {"S106": "O107 1.42, O108 1.43, O109 1.61, C105 1.77", "O107": "S106 1.42", "O109": "H113 0.97, S106 1.61"}, "bader_charges_e": {"S106": 3.29, "O107": -1.37, "O109": -1.24}, "homo_lumo_gap_eV": {"r²SCAN+rVV10": 7.47}}, "the bound molecule": {"bonded_neighbours_Å": {"Ti79": "N66 2.03, N101 2.11, N104 2.12, N92 2.13, N102 2.13, O109 2.40", "Ti89": "N76 2.05, N98 2.12, N102 2.13, N97 2.13, N101 2.13, O107 2.34", "S106": "O108 1.43, O107 1.44, O109 1.63, C105 1.75", "O107": "S106 1.44, Ti89 2.34", "O109": "H113 0.98, S106 1.63, Ti79 2.40"}, "bader_charges_e": {"Ti79": 1.86, "Ti89": 1.89, "S106": 3.23, "O107": -1.4, "O109": -1.27, "sum over the atoms from the gas": -0.06}, "work_function_eV": 2.47, "dipole_e_Å": 0.06}}, "vibrations": {"method": "r²SCAN+rVV10, harmonic, with imaginary wavenumbers written as negative", "moving_atoms": "CH4O3S", "zero_point_energy_less_the_reactants_eV": 0.01, "wavenumbers_per_cm": [3597, 3165, 3124, 3012, 1447, 1433, 1377, 1324, 1178, 1088, 984, 967, 773, 703, 519, 482, 452, 331, 310, 289, 232, 176, 118, 98, 79, 52, 44]}, "positions_Å": "N66 9.11 8.29 10.23; N76 6.63 9.94 10.25; Ti79 9.10 8.28 12.26; Ti89 6.63 9.95 12.30; N92 11.18 8.70 12.42; N97 4.55 9.52 12.39; N98 6.21 12.02 12.39; N101 7.04 7.86 12.38; N102 8.71 10.37 12.35; N104 9.53 6.20 12.39; C105 6.89 7.55 15.78; S106 7.72 9.07 15.49; O107 6.90 9.89 14.63; O108 8.23 9.65 16.69; O109 8.99 8.49 14.65; H110 6.66 7.12 14.81; H111 5.98 7.80 16.32; H112 7.54 6.91 16.37; H113 9.77 9.05 14.83"}, "reactions": [{"sort": "scission of its O–H bond at the face's N", "equation": "MeSO₃H → O₃SMe* + H*, by O–H scission, with the H going to the face's N", "reacting_bonds": {"where_the_path's_search_began": "with the molecule's H brought to an N atom bonded to five Ti, and its O to a Ti atom bonded to five N", "bonds_to_form": ["H113–N92"], "bonds_to_break": ["O109–H113"], "pairs_that_the_search_drew_together": ["O108–Ti80"]}, "outcome": "No barrier was found along this path. DFT followed it downhill to the reacted state. It starts 0.34 eV below the reactants apart, with the gas's nearest atom 3.1 Å from one of the surface's.", "doubts": ["Some of these results are doubtful; see the notes after them."], "values": [{"quantity": "reaction energy with all the products on the surface, from the reactants apart", "eV": {"r²SCAN+rVV10": -2.48, "optB88-vdW": -2.27, "rev-vdW-DF2": -2.11, "RPBE": -1.09}, "agreement": "The slab's 3 methods with dispersion agree on the sign, and span 0.37 eV, or 15% of r²SCAN+rVV10's value. RPBE, without dispersion, has the same sign as r²SCAN+rVV10."}], "notes": ["RPBE's values are less sure, since the program warned of the path's end (density in vacuum)."], "states": [{"state": "the path's start", "is": "no minimum, but the point from which DFT's free relaxation began, as the potential's search placed it", "energy_eV": -0.34, "lengths_Å": {"H113–N92": 3.1, "O109–H113": 0.97, "O108–Ti80": 3.63}}, {"state": "the path's end", "is": "a minimum", "energy_eV": -2.48, "lengths_Å": {"H113–N92": 1.02, "O109–H113": 2.25, "O108–Ti80": 2.2}, "bonded_neighbours_Å": {"Ti80": "N94 2.02, N67 2.08, N93 2.12, N102 2.13, N92 2.26, O108 2.20", "N92": "H113 1.02, Ti83 2.20, Ti84 2.20, Ti58 2.25, Ti79 2.26, Ti80 2.26", "O108": "S106 1.49, Ti80 2.20", "O109": "S106 1.49, Ti79 2.20", "H113": "N92 1.02"}, "bader_charges_e": {"Ti80": 1.92, "N92": -1.69, "O108": -1.42, "O109": -1.42, "H113": 0.38, "sum over the atoms from the gas": -0.45}, "work_function_eV": 2.66, "dipole_e_Å": -0.07, "other_bonds_since_the_reactants": "Ti79–O109 formed"}], "positions_Å": {"the path's end": "Ti58 0.40 -2.06 10.22; N67 0.00 0.00 10.26; Ti79 -1.77 -2.50 12.33; Ti80 -0.02 0.11 12.33; Ti83 0.84 -4.25 12.22; Ti84 2.59 -1.64 12.22; N92 0.45 -2.10 12.47; N93 2.08 0.41 12.38; N94 -0.42 2.09 12.39; N102 -2.08 -0.41 12.28; C105 -1.02 -1.11 16.77; S106 -1.46 -0.82 15.08; O107 -2.66 -0.02 15.07; O108 -0.26 -0.15 14.50; O109 -1.62 -2.18 14.50; H110 -1.84 -1.64 17.24; H111 -0.86 -0.14 17.24; H112 -0.11 -1.71 16.80; H113 0.39 -2.06 13.49"}, "notes_on_the_results": {"doubts": ["The program warned of the electronic state or energy of the path's start (density in vacuum).", "The program warned of the electronic state or energy of the path's end (density in vacuum)."]}}, {"sort": "a reaction in which its S–O bond parts", "equation": "MeSO₃H → CH₃SO₂* + HO*", "reacting_bonds": {"where_the_product's_search_began": "as in a pose that reacted while it was relaxed", "bonds_to_break": ["S106–O109"], "pairs_that_the_search_drew_together": ["O109–Ti90"]}, "outcome": "No path for this step was found, so the barrier is unknown. The search ended thus: “It reacted in another way first.” The product is the lowest that a separate search with the potential found, relaxed by DFT.", "values": [{"quantity": "reaction energy with all the products on the surface, from the reactants apart", "eV": {"r²SCAN+rVV10": -4.11, "optB88-vdW": -4.04, "rev-vdW-DF2": -3.73, "RPBE": -2.75}, "agreement": "The slab's 3 methods with dispersion agree on the sign, and span 0.38 eV, or 9% of r²SCAN+rVV10's value. RPBE, without dispersion, has the same sign as r²SCAN+rVV10."}], "notes": ["RPBE's values are less sure, since the program warned of the surface after the step (density in vacuum)."], "states": [{"state": "the surface after the step", "is": "a minimum", "energy_eV": -4.11, "lengths_Å": {"S106–O109": 3.21, "O109–Ti90": 1.84}, "bonded_neighbours_Å": {"Ti90": "O109 1.84, N98 2.12, N100 2.13, N99 2.14, N103 2.15, N77 2.33", "S106": "O107 1.53, O108 1.53, C105 1.79", "O109": "H113 0.97, Ti90 1.84"}, "bader_charges_e": {"Ti90": 2.06, "S106": 1.98, "O109": -1.18, "sum over the atoms from the gas": -1.35}, "work_function_eV": 2.91, "dipole_e_Å": -0.24, "other_bonds_since_the_reactants": "Ti87–O107 and Ti88–O108 formed"}]}], "other_sorts_that_were_searched": [{"sort": "scission of its O–H bond on the face's metal atoms", "equation": "MeSO₃H → O₃SMe* + H*, by O–H scission, on the face's metal atoms", "outcome": "The potential found no path."}, {"sort": "scission of one of its C–H bonds on the face's metal atoms", "equation": "MeSO₃H → CH₃O₃S* + H*, by C–H scission, on the face's metal atoms", "outcome": "The potential ranked it behind those above, so DFT didn't follow it."}, {"sort": "scission of one of its C–H bonds at the face's N", "equation": "MeSO₃H → CH₃O₃S* + H*, by C–H scission, with the H going to the face's N", "outcome": "The potential ranked it behind those above, so DFT didn't follow it."}, {"sort": "scission of its C–S bond", "equation": "MeSO₃H → HO₃S* + CH₃*", "outcome": "The potential ranked it behind those above, so DFT didn't follow it."}], "rates": {"about": "Rates are by transition-state theory, from each named method's energies on r²SCAN+rVV10's structures, with a value for each temperature. The spread is the range of the methods' logarithms. rev-vdW-DF2 and optB88-vdW are close kin, so their agreement shows little. Gases are ideal, with their translation, rigid rotation, symmetry number and spin. Calculated vibrations are r²SCAN+rVV10's harmonic ones, of the whole molecule and of the surface's light atoms that it engages. A small imaginary one counts as real, and any under 50 cm⁻¹ is raised to that. Every site is taken to cover 0.2 nm², to match the calculated one, to ignore its neighbours and to trap each molecule that strikes it while it's empty. Desorption follows from that by detailed balance. “At once” marks a constant over kT/h, about 10¹³ s⁻¹, where this theory fails and no spread is given. A reaction's rate is how fast an unreacted site is converted for good, if that were its only reaction. A product can fall back until its by-product leaves, or until a further step uses it up, which is assumed to take a second. Only the time that a site spends unreacted is counted, so a rate can exceed that step's. A reaction with no barrier, whose product lies below the bound molecule, is taken straight from the gas, with no wait as that molecule, so its rate is an upper limit. The rate includes the wait for a molecule, so it can't exceed the collisions, and methods that all reach that limit may still differ on the barrier. Tunnelling, other conformers and a weakly bound molecule's free gliding are left out, so the spread isn't the whole error. These are single steps on an ideal face, and not rates of growth.", "celsius": [150, 250, 350, 450], "gas_pressure_Pa": 10, "log10_collisions_with_a_site_per_second": [4.4, 4.4, 4.3, 4.3], "the_whole_molecule": {"vibrations": "calculated", "entropy_of_adsorption_J_per_mol_K_at_250_C_and_1_bar": -171, "desorption": {"log10_prefactor_per_second_at_250_C": 17.1, "arrhenius_activation_energy_eV_at_250_C": {"r²SCAN+rVV10": 0.88, "rev-vdW-DF2": 0.71, "optB88-vdW": 0.83}, "log10_rate_constant_per_second": {"r²SCAN+rVV10": [6.6, 8.6, 9.9, 10.9], "rev-vdW-DF2": [8.6, 10.2, 11.3, 12.1], "optB88-vdW": [7.1, 9.1, 10.3, 11.2], "spread": [2.0, 1.6, 1.4, 1.2]}}, "log10_share_of_sites_taken_if_it_did_not_react": {"r²SCAN+rVV10": [-2.1, -4.2, -5.6, -6.6], "rev-vdW-DF2": [-4.1, -5.8, -7.0, -7.8], "optB88-vdW": [-2.7, -4.7, -6.0, -6.9], "spread": [2.0, 1.6, 1.4, 1.2]}}, "reactions": [{"equation": "MeSO₃H → O₃SMe* + H*, by O–H scission, with the H going to the face's N", "note": "No barrier was found on the path to its product. By r²SCAN+rVV10 at 450 °C its product mostly falls back, so its rate rests on the assumed further step, and would be higher if that is quicker.", "vibrations": "calculated"}, {"equation": "MeSO₃H → CH₃SO₂* + HO*", "note": "No path was found, so it has no rate."}]}, "run_times": ["placing of the adsorbate's starts, by geometry alone: 5 s on 4 vCPUs (Intel Xeon).", "relaxations with a learned potential, and not DFT, 2 runs (113 atoms): 1 to 34 s each on one shared H100.", "anneals by molecular dynamics, and relaxations with a learned potential, and not DFT, 3 runs (113 atoms): 29 to 55 s each on one shared H100.", "search for poses with the learned potential PET-MAD-S 1.6.0 and D3 (113 atoms): 951 s on 16 vCPUs (AMD EPYC).", "r²SCAN+rVV10 relaxation, with the learned potential PET-MAD choosing the steps, 10 runs (104 to 113 atoms): 124 to 847 s each on 16 vCPUs (AMD EPYC).", "r²SCAN+rVV10 single point, with a search for lower electronic states, 7 runs (104 to 113 atoms): 737 to 1,382 s each on 16 vCPUs (AMD EPYC).", "r²SCAN+rVV10 relaxation of a molecule in the DFT code, with the learned potential PET-MAD choosing the steps (9 atoms): 20 s on 8 vCPUs (AMD EPYC).", "r²SCAN+rVV10 single point of a molecule in the DFT code, with a search for lower electronic states (9 atoms): 21 s on 8 vCPUs (AMD EPYC).", "search for the step's paths with the learned potential PET-MAD and D3(BJ), 2 runs (113 atoms): 2,070 to 3,108 s each on 32 vCPUs (AMD EPYC, Intel Xeon).", "search for the step's paths with the learned potential PET-MAD and D3(BJ), 3 runs (113 atoms): 1,725 to 4,264 s each on 16 vCPUs (AMD EPYC).", "r²SCAN+rVV10 search for saddles and their ends in the DFT code, with the learned potential PET-MAD choosing the steps, 2 runs (113 atoms): 1,161 to 4,990 s each on 16 vCPUs (AMD EPYC).", "rev-vdW-DF2 single point of a molecule in the DFT code, with a search for lower electronic states (9 atoms): 22 s on 8 vCPUs (AMD EPYC).", "optB88-vdW single point of a molecule in the DFT code, with a search for lower electronic states (9 atoms): 17 s on 8 vCPUs (AMD EPYC).", "RPBE single point of a molecule in the DFT code, with a search for lower electronic states (9 atoms): 16 s on 8 vCPUs (AMD EPYC).", "rev-vdW-DF2 single point, with a search for lower electronic states, 5 runs (104 to 113 atoms): 348 to 626 s each on 16 vCPUs (AMD EPYC).", "optB88-vdW single point, with a search for lower electronic states, 5 runs (104 to 113 atoms): 336 to 669 s each on 16 vCPUs (AMD EPYC, Intel Xeon).", "RPBE single point, with a search for lower electronic states, 5 runs (104 to 113 atoms): 384 to 550 s each on 16 vCPUs (AMD EPYC).", "r²SCAN+rVV10 search near a path's top in the DFT code, with the learned potential PET-MAD choosing the steps (113 atoms): 435 s on 16 vCPUs (AMD EPYC).", "r²SCAN+rVV10 force constants by finite differences in the DFT code, 4 runs (104 to 113 atoms): 635 to 8,836 s each on 16 vCPUs (AMD EPYC, Intel Xeon).", "r²SCAN+rVV10 force constants by finite differences in the DFT code (9 atoms): 201 s on 8 vCPUs (AMD EPYC)."]}